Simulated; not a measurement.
{"formula": "Sr3Co(CN)3", "space_group": "P6_3/m", "property": "barrier to an ion's migration", "of": {"ion": "Sr", "charge": 2, "mechanism": "vacancy", "path": "the easiest"}, "method": {"name": "r²SCAN in a supercell, on paths from nudged elastic bands in the learned potential PET-MAD", "program": "The DFT code, with UPET 0.3.1 and ASE 3.30 for the paths", "known_error": "For doubly charged ions in crystals without moments we have compared only four barriers with measurements, which plain r²SCAN missed by 0.1 to 0.3 eV, three of them too low."}, "notes": ["The barrier is the least energy, above the lowest form of one isolated vacancy, at which the hops that were found join into an endless path. The energy to make the vacancy, its binding to other defects, and zero-point motion are left out.", "The supercell has 60 atoms and repeats every 10.2 Å, with the crystal's lattice held. The vacancy is made by removing Sr²⁺, against a uniform background charge, so no polaron goes with it.", "The potential's own figures and the size corrections come from structures that the learned potential PET-MAD relaxed and DFT didn't. The potential was trained on r²SCAN, and has no notion of charge.", "Each energy has its own size correction, for the strain between the defect and its periodic copies, which the potential finds in a cell of 240 atoms.", "The limiting hop is that of DFT's path, and needn't be the one that sets the potential's own barrier.", "The search follows a limited number of forms and hops, and can miss a lower path.", "Fixed settings of the search for hops, unless a run says otherwise: BFGS relaxes the defect's forms to 0.015 eV/Å or for 150 steps, whichever comes first. Each hop is first relaxed halfway along, in up to 5 of the roomiest ways past the atoms in between. Only hops that may bear on a barrier, and a few more, get a band, by one of those ways. Another way gets one only if its middle lies below that band's top, so a lower way can be missed. A band starts with 5 to 9 images between its ends, and has springs of 1 eV/Å² and the improved tangent. FIRE moves it to 0.3 eV/Å or for 25 steps, and then, with its top image climbing and looser limits for the others, to 0.04 eV/Å or for 80 steps. A band that passes a resting place is split there. A top image that hasn't settled is then moved on its own, by BFGS. A hop is given up if its ends relax to other places, if over 0.12 eV/Å is left on its top image, or if an atom jumps over 2.2 Å between images. In a larger cell BFGS relaxes each form and saddle to 0.01 eV/Å or for 110 steps, with a saddle kept from moving along its unstable mode, or along its band if none is found. It counts as lost there if its fastest atom's distance to one of its 4 nearest neighbours changes by over 0.3 Å. Any band still running 120 minutes into the search is stopped, and so is any relaxation at 180 minutes.", "Fixed settings of the denser bands in PET-MAD: up to 12 hops that still have no saddle, and may decide the easiest path or the barrier that was asked for, get such bands from two starts, and keep the lower. Those have 7 to 35 images between their ends, whatever number the run has set, and springs of 5 eV/Å². FIRE moves them whole for up to 250 steps, and only then do their top images climb, by BFGS. They are given up 220 minutes into the search, and in this potential the search's other two limits on time are 180 minutes longer than usual.", "Fixed settings of DFT's correction of a hop: it takes up to 10 quasi-Newton steps, which start from the potential's force constants and move no atom over 0.2 Å. They end once the next is predicted to change the energy by under 0.02 eV, or 0.06 after the last that is allowed, and that change is added. A saddle whose first forces reach 0.15 eV/Å (rms) is also tested by a step off it, if any step is left.", "The remaining notes are on the crystal's structure and ground state.", "The gap in r²SCAN is typically 20 to 30% too narrow, by our tests."], "values": {"barrier_eV": 1.3, "path_crosses_the_crystal": "in all three directions", "hops_calculated_in_DFT": [{"between": "two Sr sites", "length_Å": 4.24, "direction": "in the ab plane", "saddle_above_the_lowest_form_eV": 1.01}, {"between": "two Sr sites", "length_Å": 4.02, "saddle_above_the_lowest_form_eV": 1.3}, {"between": "two Sr sites", "length_Å": 5.17, "direction": "along ⟨2 −1 0⟩", "saddle_above_the_lowest_form_eV": 1.35}], "neighbours_of_the_moving_ion": {"at_the_limiting_saddle": "3 N at 2.35 to 2.59 Å and 2 C at 2.81 to 3.07 Å", "nearest_other_atom_there": "N at 3.32 Å", "nearest_N_there_had_they_not_moved": "2.01 to 2.70 Å", "nearest_N_when_it_is_on_its_lattice_site": "3 at 2.55 to 2.75 Å"}, "size_correction_in_the_barrier_eV": -0.11, "by_the_learned_potential_alone": {"barrier_eV": 1.0, "energies_along_the_limiting_hop_without_size_correction_eV": [0.02, 0.22, 0.66, 0.95, 0.73, 0.68, 0.83, 1.17, 0.82, 0.24, 0.03], "limiting_hop_bows_by_Å": 2.1}}, "structure": {"cell": {"a": 8.68, "c": 5.389}, "sites": [["Sr", "6h", 0.372, 0.0655, 0.25], ["Co", "2c", "1/3", "2/3", 0.25], ["C", "6h", 0.1492, 0.6957, 0.25], ["N", "6h", 0.0236, 0.7248, 0.25]], "relaxed_in": "r²SCAN", "starting_structure": "a calculated one from the Materials Project"}, "ground_state": {"method": "r²SCAN", "program": "dft", "energy_above_hull_meV_per_atom": 0, "magnetic_order": "none"}, "notes_on_the_results": {"notes": ["As the potential relaxes it, the path of the 1.30 eV hop bows 2.1 Å, so there may be other ways between its ends, which weren't followed.", "In the potential, and before any correction for the cell's size, the limiting hop has a resting place on the way, 0.49 eV below the saddle.", "On the potential's vacancy and saddle, r²SCAN found forces of 0.37 eV/Å (rms). Relaxing them in r²SCAN moved atoms by up to 0.19 Å. That took 3 steps for the vacancy and 3 steps for the saddle.", "Of 6 candidate hops, the potential has a finished band for each. With no correction for the cell's size, it has the limiting hop's top at 1.17 eV. The lowest hops that this calculation left to the potential are one of 4.00 Å, with its top at 1.80 eV; one of 5.39 Å along c, at 2.86 eV by a path that bows 2.7 Å; one of 5.73 Å in the ab plane, at 3.52 eV by a path that bows 2.7 Å.", "In the supercell the potential has 1.06 eV for the saddle that limits its own easiest path, and on the same structures, with no atom moved, a second potential, PET-OMat, has 0.97 eV."]}, "run_times": {"this_property": ["The learned potential PET-MAD, relaxations and nudged elastic bands for a vacancy's hops, then single points of the smaller cell in PET-OMat (59 atoms, at least 6 paths, minima and saddles relaxed again with 239 atoms): 26 min on 16 vCPUs (AMD EPYC).", "The learned potential PET-MAD, finite-difference Hessian to precondition DFT's steps, 4 runs (59 atoms): 73 to 87 s each on 4 vCPUs (AMD EPYC), summing to 5.5 min.", "r²SCAN single point, 19 runs (59 atoms, 1 k-point, charged cell): 17 to 22 s each on 4 vCPUs (AMD EPYC), summing to 6.5 min.", "Together these used 7.6 vCPU-hours."]}}